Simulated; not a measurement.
{"property": "adsorption energy", "adsorbate": "Ti(OiPr)4", "adsorbate_name": "tetraisopropoxotitanium", "adsorbate_formula": "C12H28O4Ti", "surface": "bare rutile SnO₂(110)", "series": ["Adsorption of compounds of Ti on bare rutile SnO₂(110), changing the ligands", "Adsorption of Ti(OiPr)4 on bare oxides, changing the oxide", "Adsorption of Ti(OiPr)4 on rutile SnO₂(110), changing how the surface is ended"], "definition": "The energy of the slab with one adsorbate, less those of the relaxed clean slab and the free adsorbate, so that a negative one means binding. It has no zero-point, thermal or spin–orbit term.", "method": "Plane-wave PAW DFT, with a dipole correction and Gaussian smearing of 0.01 eV, extrapolated to none. r²SCAN+rVV10 relaxed the slabs at a cutoff of 570 eV with the Γ point. rev-vdW-DF2, RPBE-D3, HSE06-D3 and ωB97M-V are self-consistent single points on those structures, at 510 eV (570 for ωB97M-V). D3 is the dftd3 library's, with zero damping for RPBE and Becke–Johnson damping for HSE06. The free adsorbate is in a box, at Γ, relaxed from a conformer that the learned potential OrbMol chose. The DFT code's cutoffs are the middle of a smooth edge, and its single points have its search for lower electronic states. The slab's runs have no spin, and that with the adsorbate was tested for a magnetic state.", "slab": "The slab was cut from the bulk crystal, with 4 trilayers, of which the lowest 2 are held. Its back is bare and relaxed. Its pattern was then repeated in a wider cell. Its cell has 128 O and 64 Sn, and one adsorbate on one side, which is 0.58 per nm².", "search": "The learned potential PET-MAD with D3 and another learned potential proposed poses from 240 starts and 48 further moves. DFT took a few steps in 10 trials, and went on to relax 4. The search was for the whole molecule, and didn't look for its reactions, whose products may lie much lower. Starts were put in contact, so a barrier may lie between the gas and a structure here.", "known_errors": "Against 25 measured energies of small molecules on bare MgO, TiO₂ and ZnO, r²SCAN+rVV10 passed our check. It missed them by 0.12 eV on average (20% of their mean), always binding too strongly, and changes between like cases by 0.08 eV (23%). The other methods' errors in the energies were 9% in rev-vdW-DF2, 17% in RPBE-D3, 24% in HSE06-D3 and 19% in ωB97M-V. None of those adsorbates had Ti, so this case counts as unchecked. In 76 adsorptions of molecules on silicon and, less often, its oxide and nitride, mostly weak ones, the mean differences from our values corrected to CCSD(T) were 8% (0.05 eV) for r²SCAN+rVV10, 10% for rev-vdW-DF2, 12% for ωB97M-V, 15% for RPBE-D3 and 17% for HSE06-D3. In 70 random cases, two searches that were at least as thorough as this one differed by over 0.05 eV in five (by up to 1.2 eV, or about 50%), and in a sixth only one of them found a minimum with the molecule whole. So a lower structure is missed in a few per cent or more. In 25 cases, 1.3 to 2 times the area moved the energy by 0.02 eV on average (1%), and 0.19 at most. In 27 cases on nine crystalline faces, a slab half as thick again moved it by 0.01 eV on average (1%) and 0.08 at most, but on rutile TiO₂(110) the thickness moved it by up to 0.3 eV (12%).", "notes": ["Binding on this face changes with the number of layers. On the bare slab, split water is bound about 0.1 eV (6%) more weakly than with five or six."], "adsorption_energy_eV": {"r²SCAN+rVV10": -3.42, "rev-vdW-DF2": -2.71, "RPBE-D3": -2.45, "HSE06-D3": -3.4, "ωB97M-V": -3.65}, "agreement": "The 5 functionals agree on the sign. They span 1.20 eV, or 35% of r²SCAN+rVV10's value.", "log10_of_the_desorption_rate_per_s": {"about": "Only an estimate, which takes the binding energy for the barrier. Its prefactor of 1e16 per second is assumed, and could be off by two or three powers of ten. Each 0.1 eV of error in the energy is about another, and r²SCAN+rVV10 mostly binds too strongly, so the true rate is probably higher, and may lie outside the range. A reaction may come first.", "150 °C": {"r²SCAN+rVV10": -25, "range_over_the_functionals": [-27, -13]}, "300 °C": {"r²SCAN+rVV10": -14, "range_over_the_functionals": [-16, -6]}}, "in_r²SCAN+rVV10": {"geometry": {"about": "A bond here is a distance within 0.4 Å of the sum of two covalent radii, or 0.3 Å with H.", "binding": "2 of its O are each bonded to 1 Sn of the surface; its Ti is bonded to 1 O of the surface.", "bonds_to_the_surface": {"adsorbate O (which had bonds to 1 C and 1 Ti) to surface Sn (which had bonds to 5 O)": {"ang": [2.16, 2.17], "bond_index_ICOBI": [0.39, 0.38]}, "adsorbate Ti (which had bonds to 4 O) to surface O (which had bonds to 3 Sn)": {"ang": [2.66], "bond_index_ICOBI": [0.11]}}, "height_of_its_lowest_O_over_the_outermost_O_ang": 0.75, "its_most_changed_bonds_free_and_adsorbed_ang": {"Ti–O": [[1.801, 1.935], [1.814, 1.939], [1.806, 1.736], [1.796, 1.764]], "C–O": [[1.412, 1.473], [1.413, 1.469], [1.41, 1.425], [1.413, 1.428]], "C–C": [[1.521, 1.51], [1.52, 1.511], [1.519, 1.511], [1.52, 1.512]]}, "largest_move_in_the_slab_but_for_H_ang": {"O": 0.23}, "shortest_distance_to_its_periodic_images_ang": 6.03}, "parts_of_the_energy_eV": {"straining_the_slab": 0.52, "straining_the_adsorbate": 0.84, "between_its_periodic_images_without_the_slab": 0.0, "joining_the_two_in_those_shapes": -4.78}, "rVV10's_term_within_the_whole_eV": -1.13, "bader_charges_e": {"net_on_the_adsorbate's_atoms": 0.21, "at_its_closest_bonds_before_and_after": {"adsorbate O (which had bonds to 1 C and 1 Ti)": [-1.16, -1.18], "surface Sn (which had bonds to 5 O)": [2.53, 2.6], "adsorbate Ti (which had bonds to 4 O)": [2.27, 2.27], "surface O (which had bonds to 3 Sn)": [-1.27, -1.32]}}, "dipole_of_the_free_adsorbate_debye": 1.78, "shift_of_the_vacuum_level_on_adsorption_eV": -1.64, "other_relaxed_structures": [{"binding": "2 of its O are each bonded to 1 Sn of the surface.", "closest_bonds": ["adsorbate O (which had bonds to 1 C and 1 Ti) to surface Sn (which had bonds to 5 O), 2.17 Å", "adsorbate O (which had bonds to 1 C and 1 Ti) to surface Sn (which had bonds to 5 O), 2.17 Å"], "energy_from_the_same_zero_eV": -3.31}, {"binding": "It is split into C9H21O3Ti (bonded to the surface's O) and C3H7O (bonded to the surface's Sn). Within the adsorbate 1 Ti–O bond opened.", "energy_from_the_same_zero_eV": -3.28}], "structure": {"about": "In Å, from the slab's nearest atom, with z along the outward normal.", "cell_ang": [[14.447, 0.0, 0.0], [-6.233, 11.884, 0.0], [0.0, 0.0, 37.0]], "adsorbate": ["Ti 1.13 1.36 2.96", "C 2.19 -0.94 6.25", "C 1.40 0.29 5.85", "C 1.83 1.54 6.60", "O 1.53 0.49 4.45", "H 1.90 -1.80 5.65", "H 3.26 -0.77 6.12", "H 2.00 -1.17 7.30", "H 0.33 0.11 6.04", "H 2.89 1.72 6.47", "H 1.27 2.41 6.25", "H 1.63 1.41 7.67", "C 3.87 3.21 3.67", "C 4.11 1.93 2.91", "C 4.60 0.78 3.76", "O 2.89 1.56 2.17", "H 3.58 4.03 3.00", "H 3.10 3.07 4.42", "H 4.79 3.50 4.18", "H 4.86 2.10 2.13", "H 4.56 -0.16 3.20", "H 5.63 0.97 4.04", "H 4.00 0.68 4.66", "C 0.80 4.96 4.57", "C -0.24 4.02 3.97", "C -1.37 3.68 4.91", "O 0.40 2.82 3.54", "H 0.31 5.90 4.83", "H 1.23 4.54 5.48", "H 1.58 5.16 3.84", "H -0.65 4.47 3.06", "H -1.00 3.16 5.80", "H -2.11 3.06 4.41", "H -1.86 4.60 5.24", "C -1.91 0.27 3.74", "C -1.10 -0.69 2.90", "C -0.49 -1.84 3.67", "O -0.07 0.06 2.16", "H -2.72 -0.28 4.23", "H -2.35 1.05 3.13", "H -1.29 0.72 4.52", "H -1.75 -1.11 2.13", "H -1.27 -2.57 3.89", "H 0.28 -2.34 3.08", "H -0.06 -1.50 4.61"], "nearest_atoms_of_the_slab": ["Sn 0.00 0.00 0.00", "Sn 2.88 1.50 0.00", "O 1.56 -2.93 1.40", "O 4.40 -1.43 1.39", "O 4.90 1.15 0.00", "O -1.57 3.01 1.40", "O -0.85 -1.87 0.02", "O 1.29 4.52 1.39", "O 4.11 5.98 1.42", "O -2.03 0.38 0.05", "Sn -2.83 -1.47 -0.20", "Sn 5.70 3.01 -0.20", "O 0.86 1.86 0.36", "O 3.73 3.39 0.08", "O -4.37 1.52 1.42", "Sn -0.12 3.73 0.22", "O 2.02 -0.36 0.01", "O -1.26 -4.41 1.42", "Sn 2.72 5.22 0.21", "O -1.10 5.61 0.14", "Sn 0.15 -3.69 0.22", "O 7.22 0.05 1.42", "Sn -2.96 2.24 0.21", "Sn 5.83 -0.72 0.22", "O 7.69 2.64 0.13", "O -3.66 -3.31 0.12", "O -4.82 -1.11 0.15", "O 6.53 4.85 0.15"]}}, "orbital_levels_from_the_vacuum_eV": {"about": "A thin slab's edges differ from a thick crystal's, and may be those of either face. An empty level within 1.2 eV of the vacuum is left out.", "r²SCAN+rVV10": {"clean_slab_over_the_whole_zone": {"highest_filled": -7.84, "lowest_empty": -6.4}, "free_adsorbate": {"highest_filled": -6.15, "lowest_empty": -1.46}, "with_the_adsorbate_on_the_mesh": {"highest_filled": -6.21, "lowest_empty": -4.73, "shares_of_those_on_the_adsorbate": [0.0, 0.01]}}, "HSE06": {"clean_slab_over_the_whole_zone": {"highest_filled": -8.65, "lowest_empty": -6.23}, "free_adsorbate": {"highest_filled": -6.95}, "with_the_adsorbate_on_the_mesh": {"highest_filled": -7.04, "lowest_empty": -4.57, "shares_of_those_on_the_adsorbate": [0.0, 0.01]}}}, "runs_below": "They are those on the slab with its adsorbate, and any that ran out of memory. The references' had like inputs, and are left out with their warnings. The first steps were stopped after six on purpose, which the DFT code can call a failure.", "run_times": ["relaxations with a learned potential, and not DFT (237 atoms): 68 s on one shared H100.", "search for poses with the learned potential PET-MAD-S 1.6.0 and D3 (237 atoms): 5,007 s on 16 vCPUs (AMD EPYC).", "r²SCAN+rVV10 first steps from several poses in the DFT code, 3 runs (237 atoms): 575 to 2,083 s each on 8 vCPUs (AMD EPYC, Intel Xeon).", "r²SCAN+rVV10 relaxation, 4 runs (237 atoms): 468 to 2,210 s each on 8 vCPUs (AMD EPYC, Intel Xeon).", "r²SCAN+rVV10 single point, 3 runs (237 atoms): 226 to 420 s each on 16 vCPUs (AMD EPYC).", "rev-vdW-DF2 and RPBE single points (237 atoms): 786 s on 8 vCPUs (Intel Xeon).", "HSE06 single point (237 atoms): 673 s on 16 vCPUs (AMD EPYC).", "ωB97M-V single point (237 atoms): 3,998 s on 16 vCPUs (Intel Xeon).", "run in the DFT code that needed more memory: 2,641 s on 8 vCPUs (Intel Xeon)."]}